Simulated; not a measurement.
{"formula": "Sr2NiPdO5", "space_group": "Cmc2_1", "property": "relaxed structure and formation energy", "method": {"name": "r²SCAN+U (U = 2.4 eV on Ni)", "program": "dft", "known_error": "On oxides and halides with a U in our tests, it missed measured formation enthalpies by 0.03 eV per atom and volumes by 1% on average. Its competing phases and elements may have used any of our builds. Put on one zero, their energies agreed within 0.13 meV per atom in nine of ten, but about one magnetic run in fifty ended in another state."}, "notes": ["A learned potential took the relaxation's first steps, and DFT finished it. No distortion of lower symmetry was looked for, except any that an order of spins or orbitals brings, so the crystal may be unstable against one.", "The hull is built from a list of measured and predicted phases of these elements, in the same method. Most of those were relaxed by a learned potential and then loosely by DFT, which in a few left the potential's cell as it was.", "The energies of the metals with a U, and of O₂, F₂ and Cl₂, each have a shift that is fitted to measured formation enthalpies.", "A label such as Sr1 counts that element's sites, in the structure's order.", "Our list of phases has no other structure of this formula, so none was compared.", "Its gap is called direct or indirect in the zone of the magnetic cell, which is twice as large as the crystal's primitive cell and folds its bands.", "In our tests on oxides of divalent Mn or Ni, the gap in r²SCAN with a U was mostly too narrow, by up to 1.8 eV.", "r²SCAN+U can choose the wrong magnetic order, or give one to a crystal that really has none."], "caution": "Some of these results are doubtful; see the notes after them.", "structure": {"cell": {"a": 3.249, "b": 13.791, "c": 10.681}, "sites": [["Sr", "4a", 0, 0.0905, 0], ["Sr", "4a", 0, 0.1349, 0.3591], ["Ni", "4a", 0, 0.4519, 0.2134], ["Pd", "4a", 0, 0.2186, 0.6349], ["O", "4a", 0, 0.0733, 0.6068], ["O", "4a", 0, 0.2697, 0.0152], ["O", "4a", 0, 0.3045, 0.2504], ["O", "4a", 0, 0.3644, 0.6715], ["O", "4a", 0, 0.4997, 0.3775]], "relaxed_in": "r²SCAN+U (U = 2.4 eV on Ni)", "before_relaxation": {"source": "a calculated one from the Alexandria database", "space_group": "Cmc2_1", "cell": {"a": 3.386, "b": 14.012, "c": 10.477}, "sites": [["Sr", "4a", 0, 0.0967, 0], ["Sr", "4a", 0, 0.1308, 0.3639], ["Ni", "4a", 0, 0.4471, 0.2171], ["Pd", "4a", 0, 0.2175, 0.6447], ["O", "4a", 0, 0.069, 0.6265], ["O", "4a", 0, 0.2745, 0.0216], ["O", "4a", 0, 0.3026, 0.2638], ["O", "4a", 0, 0.3626, 0.6741], ["O", "4a", 0, 0.4991, 0.3857]]}}, "values": {"formation_energy_eV_per_atom": -1.841, "energy_above_hull_meV_per_atom": 104, "band_gap_eV": 0.44, "gap_is_direct": false, "least_direct_gap_eV": 0.5, "density_g_per_cm3": 5.83, "volume_Å3_per_atom": 13.29, "magnetic_order": "antiferromagnetic", "kind_of_order_is_decided_in_this_method": true, "net_moment_μB_per_formula_unit": 0.0, "dimensions_of_bonding": 3, "is_polar": true, "nearest_neighbours_Å": {"Ni–O": 1.87, "Pd–O": 2.03, "Sr–O": 2.43}, "neighbours": {"Sr1": "6 O (2 at 2.43, 1 at 2.48 and 3 at 2.53 Å)", "Sr2": "8 O at 2.48 to 2.78 Å", "Ni": "5 O (4 at 1.87 to 2.07 and 1 at 2.57 Å) [distorted NiO₅ trigonal bipyramid]", "Pd": "6 O at 2.03 to 2.07 Å [PdO₆ octahedron, angles 76 to 104°]", "O1": "2 Ni at 2.01 Å, 1 Pd at 2.03 Å and 2 Sr at 2.53 and 2.78 Å", "O2": "2 Pd at 2.07 Å (103° apart) and 3 Sr (1 at 2.48 and 2 at 2.67 Å)", "O3": "2 Pd at 2.06 Å, 1 Ni at 2.07 Å and 1 Sr at 2.61 Å", "O4": "1 Pd at 2.05 Å, 4 Sr (2 at 2.53 and 2 at 2.58 Å) and 1 Ni at 2.57 Å", "O5": "1 Ni at 1.87 Å and 4 Sr (2 at 2.43 and 2 at 2.48 Å)"}, "shortest_distances_of_other_pairs_Å": {"Ni–Pd": 2.98, "Sr–Pd": 3.16, "Sr–Sr": 3.25, "Ni–Ni": 3.25, "Pd–Pd": 3.25, "Sr–Ni": 3.38}, "lowest_mixture_of_other_formulas": [{"formula": "Sr7Pd4O15", "space_group": "Pc", "share_of_atoms": 0.642, "formation_energy_eV_per_atom": -2.07, "structure_is_by_analogy": true}, {"formula": "NiO", "space_group": "Fm-3m", "share_of_atoms": 0.222, "formation_energy_eV_per_atom": -1.234, "structure_is_from": "the Materials Project"}, {"formula": "Sr4PdO6", "space_group": "R-3c", "share_of_atoms": 0.136, "formation_energy_eV_per_atom": -2.522, "structure_is_from": "the Materials Project"}], "energy_above_that_mixture_meV_per_atom": 104}, "notes_on_the_results": {"notes": ["Through its 6 O, Sr1 shares a face with 1 Sr, edges with 3 Sr, 2 Ni and 2 Pd, and corners with 6 Sr (Sr–O–Sr 117 to 165°), 2 Ni and 1 Pd. Through its 8 O, Sr2 shares faces with 3 Sr and 1 Pd, edges with 1 Sr, 2 Ni and 2 Pd, and corners with 6 Sr, 3 Ni and 2 Pd. Through its 5 O, Ni shares edges with 4 Sr and 2 Pd, and corners with 5 Sr, 2 Ni (Ni–O–Ni 108°) and 1 Pd. Through its 6 O, Pd shares a face with 1 Sr, edges with 4 Sr, 2 Ni and 2 Pd, and corners with 3 Sr and 1 Ni.", "The formation energy is relative to fcc Sr (ferromagnetic in r²SCAN, unlike the real metal; the moments lower that metal by about 8 meV per Sr atom), Ni's fitted energy, fcc Pd (ferromagnetic in r²SCAN, unlike the real metal; the moments lower that metal by about 10 meV per Pd atom) and O₂'s fitted energy.", "Occupations of the d shells' natural orbitals, out of 1 for each spin, with U = 2.4 eV on Ni: Ni, majority 1.00 × 2, 0.99 × 2, 0.98 and minority 0.99 × 2, 0.98, 0.16, 0.14.", "The electrons with a U may settle in several states, and this is the lowest that a search found in this cell."]}, "run_times": {"relaxation_and_ground_state": ["The learned potential PET-OMat, first guess at the structure, which DFT may not use (18 atoms): 14 s on 4 vCPUs (AMD EPYC).", "r²SCAN+U single point, 10 runs: from 25 s (18 atoms, 96 k-points, light settings) to 77 s (18 atoms, 81 k-points, spin-polarised) on 4 vCPUs (AMD EPYC), summing to 7.8 min.", "r²SCAN+U single point, 14 runs (spin-polarised): from 15 s (18 atoms, 96 k-points, light settings) to 1.9 min (72 atoms, 36 k-points, light settings) on 16 vCPUs (AMD EPYC), summing to 11 min.", "r²SCAN+U search for the lowest filling of the orbitals, 2 runs (spin-polarised, light settings): 67 s (36 atoms, 6 k-points) and 1.7 min (18 atoms, 12 k-points) on 4 vCPUs (AMD EPYC).", "r²SCAN+U relaxation, 2 runs (spin-polarised): 31 s (18 atoms, 96 k-points, 6 steps) and 62 s (36 atoms, 48 k-points, 5 steps) on 16 vCPUs (AMD EPYC).", "r²SCAN+U single point with band energies, 2 runs (36 atoms, 96 k-points, spin-polarised): 1.8 min (bands at 35 k-points) and 2.9 min (bands at 101 k-points) on 16 vCPUs (AMD EPYC).", "Together these used 5.4 vCPU-hours."]}}